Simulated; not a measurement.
{"property": "core-level binding energies and their shifts (XPS)", "surface": "hydroxylated wurtzite ZnO(0001), with 5.6 bridging OH per nm²", "species": "ClF3 (chlorine trifluoride), adsorbed whole. Its Cl is bonded to 1 O of the surface; 1 of its F is bonded to 1 Zn of the surface. It accepts 1 hydrogen bond. Within the slab 3 Zn–O bonds opened.", "structure_from": "r²SCAN+rVV10 in our DFT code relaxed it, after a search with a learned potential. It's the lowest structure found in which the adsorbate stays whole, but the search also met a lower product of a reaction. In that functional it lies at -2.05 eV from the clean slab and the free adsorbate.", "series": ["Core levels after adsorption of fluorinating gases on hydroxylated wurtzite ZnO(0001), with 5.6 bridging OH per nm², changing the gas", "Core levels after adsorption of the compounds MF3 on hydroxylated wurtzite ZnO(0001), with 5.6 bridging OH per nm², changing the central atom M", "Core levels after adsorption of ClF3 on hydroxylated (0001) faces of semiconductors, changing the compound", "Core levels after adsorption of ClF3 on hydroxylated crystalline oxides, changing the oxide"], "slab": "The slab was cut from the bulk crystal, with 4 bilayers, of which the lowest 2 are held. It has one OH for every two top Zn, at places that were sought with the learned potential PET-MAD and ranked in r²SCAN+rVV10. Its back has H on half of the O, which fills its bands. Here its cell has 12 H, 54 O, 48 Zn, Cl and 3 F in all, on 1.08 nm², which makes 0.92 of the added species per nm². The slab is undoped, so the field of the crystal's spontaneous polarisation isn't screened by carriers.", "definition": "A binding energy is the energy that takes one electron out of that atom's core shell, with the other electrons relaxed and the nuclei held, as in the main line of an X-ray photoelectron spectrum (XPS). It counts from the clean face's vacuum level, with the substrate's own lines held where they are on the clean face, as spectra are aligned in practice. A measured spectrum counts from the sample's Fermi level, and so lies several eV lower, so it's the distances between the lines here, the substrate's included, that compare with one. A shift is this line less the other, so that a positive one is a higher binding energy. Its initial-state part is the change in the depth of the shell's Kohn–Sham level without a hole, and its final-state part is the rest, which is negative where the hole is better screened. Satellites, multiplets and vibrations are left out.", "method": "Plane-wave PAW DFT in VASP 6.6.1, in r²SCAN, HSE06 and PBEsol, all on that one structure, with a cutoff of 450 eV, real-space projectors, Gaussian smearing of 0.05 eV, the Γ point, and the Coulomb kernel cut off across the vacuum. The PAW files are H, O, Zn, Cl_GW and F. Each energy is the difference of two self-consistent total energies, with and without the hole (ΔSCF). The hole is spherical and has no spin, and the rest of the core is frozen. The runs have no spin. The electron leaves the slab. Our own classical correction turns the thin slab, with a hole in every cell, into a thick solid with one hole. It treats the hole as a charge in a layered dielectric (after Komsa and Pasquarello, Phys. Rev. Lett. 110, 095505, 2013), whose permittivity is the slab's own answer to a field in r²SCAN. With a hole the bands' fillings are held, with few or no empty bands, so VASP's warnings of too few bands and of their order are expected. The energy is minimised until a step gains under 3 meV, or for at most 16 steps (twice, if those still gain over 30), in PBEsol from the ground state's orbitals, and then in each other functional from the last one's. That aims at the state which grows out of the ground state, though where the hole pulls an empty level down, electrons can drift into it. Charges are Bader's, from critic2, and count the hole's own. They're only a rough guide to a shift, since a hole makes its atom's basin swell, and the border between two atoms of one element moves easily. So a species' gain of Bader electrons overstates what the hole draws from the slab, most of all where its atom is bonded to the surface. A bond here is a distance within about 0.4 Å of the sum of two covalent radii.", "scale": "The calculation gives only differences, so each functional is made to match one measured line of each element, which no shift depends on: Cl 2p3/2 at 207.39 eV in HCl gas (as given by Beach, 1985); F 1s at 694.31 eV in HF gas (as given by Beach, 1985); Zn 2p3/2 at 1021.8 eV from the Fermi level in zinc (as given by the X-Ray Data Booklet), with HSE06 made to match r²SCAN on ZnMe2 gas instead; O 1s at 539.9 eV in H2O gas (as given by Ozaki et al., 2016). ", "known_errors": "Our lab check was on OH, water and small molecules on oxides, half of them on TiO₂. r²SCAN missed 14 measured shifts between two lines of one element in one sample by 0.30 eV on average, or 11% of their mean size (HSE06 by 0.31 eV and PBEsol by 0.29 eV), and by 1.1 at most, and had the right sign in 14 of the 14 of 0.2 eV or more. It missed 4 distances between lines of unlike elements by 0.34 eV on average, or 0.16% (HSE06 by 0.26 eV and PBEsol by 0.53 eV), and by 0.5 at most. That met our own marks. It had no case like this one, with such a species on this sort of substrate, so these values' errors may be larger. The scale of Zn is set in a metallic crystal, and carries over to other materials less well. On such scales r²SCAN's binding energies of gases were off from measurements by -0.1 to +0.1 eV for Sn, -1.2 to -0.3 eV for Ti, -1.1 to -0.3 eV for Cr, +0.3 to +0.4 eV for Fe and +0.2 to +0.9 eV for Co (at most 0.3%), and no other element was tested. A distance between such a line and another element's has that error too, and shifts between like compounds should be surer. On the molecules by which we chose the PAW files, r²SCAN's shifts differed on average from those of all-electron PySCF, whose whole core relaxes, by 0.09 eV for Cl (3%; 7 molecules; 0.03 eV in the final-state part alone), 0.03 eV for F (3%; 8 molecules; 0.01 eV in the final-state part alone), 0.14 eV for Zn (6%; 3 molecules; 0.29 eV in the final-state part alone) and 0.03 eV for O (2%; 8 molecules; 0.05 eV in the final-state part alone). In tests on a few insulators and semiconductors, a line moved by 0.03 eV on average and 0.16 at most with the holes twice as far apart, at the same coverage (21 holes, in PBEsol); by 0.03 eV on average and 0.10 at most with a thicker slab (9 holes, in PBEsol); by 0.01 eV on average and 0.08 at most with a finer k-mesh (15 holes, in PBEsol); by 0.03 eV on average and 0.13 at most with a cutoff of 600 eV and exact projectors (9 holes, in r²SCAN). Between our thin slabs of one compound, the distance of the substrate's own lines from each other varies by up to about 0.4 eV (0.7 in SrTiO₃). No shift of a surface species from a free molecule was checked against measurements, and such a one also has the error of the face's vacuum level. The lines are for this coverage, and include the field of the species in the other cells. In three PBEsol tests outside metals, a quarter of the coverage moved a line by 0.14 to 0.37 eV, or 14 to 27% of the species' change to the vacuum level. A line also depends on its structure: bonds 0.02 Å shorter moved one molecule's Hf 4f by 0.22 eV.", "doubts_on_the_structure": ["It counts as whole, but has 1 Cl–F bond stretched by over 18%, and so has gone part of the way to a reaction."], "substrate": {"about": "Its own lines are of a hole on one atom near the clean slab's middle, which is only 5 Å under its outermost atoms, moved by their initial-state shifts to the mean of that element's atoms there.", "doubt": "This polar slab has a field of its own, which tilted the inner levels by about 0.14 eV a bilayer in a PBEsol test of one ending. That lowers the top's lines against the substrate's own by roughly 0.2 eV, which isn't taken out, and can be most of a shift.", "binding_energy_eV": {"Zn 2p3/2": {"r²SCAN": 1024.07, "HSE06": 1024.06, "PBEsol": 1024.09}, "O 1s": {"r²SCAN": 533.28, "HSE06": 533.11, "PBEsol": 533.52}}, "standard_deviation_of_those_atoms'_levels_in_r²SCAN_eV": {"Zn": 0.13, "O": 0.07}, "electronic_permittivity_in_the_slab's_middle_in_r²SCAN": 4.5, "change_of_the_vacuum_level_from_the_clean_face's_in_r²SCAN_eV": 1.71}, "lines": [{"line": "Cl 2p3/2", "atom": "Cl1", "which_is": "Cl in ClF3, bonded to 2 F, and to O of the surface", "atoms_like_it_with_itself": 1, "bond_lengths_ang": {"F": [1.7, 1.88], "surface O": [1.79]}, "height_over_the_clean_face's_outermost_heavy_atom_ang": 1.5, "rerun": "So r²SCAN and HSE06 were run again from r²SCAN's own ground state, which stops sooner, with less of that transfer, and those are the values here. Where a transfer is real, the first value may be the better one. PBEsol's correction for the images takes the new dipole too. At first r²SCAN gave 206.31 eV.", "doubt": "Its energy was slow to settle, probably as electrons drifted into a level that the hole pulls down. So every functional's value may include some or all of that transfer, and a measured line may be split, or lie higher. ", "binding_energy_eV": {"r²SCAN": 206.56, "HSE06": 207.24, "PBEsol": 206.34}, "shifts": [{"from": "free ClF3's Cl bonded to 3 F", "eV": {"r²SCAN": -6.22, "HSE06": -5.88, "PBEsol": -6.24}, "initial-state_part_in_r²SCAN_eV": -3.23, "final-state_part_in_r²SCAN_eV": -2.99}], "in_r²SCAN": {"bader_charge_without_and_with_the_hole_e": [1.11, 1.06], "species'_gain_of_bader_electrons_with_the_hole": 0.7, "correction_for_the_hole's_images_already_included_eV": 2.97}}, {"line": "F 1s", "atom": "F2", "which_is": "F in ClF3, bonded to Zn of the surface", "atoms_like_it_with_itself": 1, "bond_lengths_ang": {"surface Zn": [2.05]}, "height_over_the_clean_face's_outermost_heavy_atom_ang": 0.5, "binding_energy_eV": {"r²SCAN": 686.94, "HSE06": 686.79, "PBEsol": 686.99}, "shifts": [{"from": "free ClF3's F bonded to Cl (the one at 692.36 eV in r²SCAN, 1.71 Å from its heavy neighbour)", "eV": {"r²SCAN": -5.42, "HSE06": -5.44, "PBEsol": -5.45}, "initial-state_part_in_r²SCAN_eV": -3.4, "final-state_part_in_r²SCAN_eV": -2.02}], "in_r²SCAN": {"bader_charge_without_and_with_the_hole_e": [-0.66, -0.02], "species'_gain_of_bader_electrons_with_the_hole": 0.22, "correction_for_the_hole's_images_already_included_eV": 3.09}}, {"line": "F 1s", "atom": "F3", "which_is": "F in ClF3, bonded to Cl", "atoms_like_it_with_itself": 1, "bond_lengths_ang": {"Cl": [1.88]}, "hydrogen_bonds": ["accepted from O, 1.80 Å from the H"], "height_over_the_clean_face's_outermost_heavy_atom_ang": 2.4, "doubt": "Its energy was slow to settle, probably as electrons drifted into a level that the hole pulls down. So every functional's value may include some or all of that transfer, and a measured line may be split, or lie higher. ", "binding_energy_eV": {"r²SCAN": 686.54, "HSE06": 686.45, "PBEsol": 686.67}, "shifts": [{"from": "free ClF3's F bonded to Cl (the one at 694.77 eV in r²SCAN, 1.61 Å from its heavy neighbour)", "eV": {"r²SCAN": -8.23, "HSE06": -8.42, "PBEsol": -7.97}, "initial-state_part_in_r²SCAN_eV": -5.91, "final-state_part_in_r²SCAN_eV": -2.32}], "in_r²SCAN": {"bader_charge_without_and_with_the_hole_e": [-0.57, 0.03], "species'_gain_of_bader_electrons_with_the_hole": 0.38, "correction_for_the_hole's_images_already_included_eV": 3.31}}, {"line": "F 1s", "atom": "F4", "which_is": "F in ClF3, bonded to Cl", "atoms_like_it_with_itself": 1, "bond_lengths_ang": {"Cl": [1.7]}, "height_over_the_clean_face's_outermost_heavy_atom_ang": 2.3, "doubt": "Its energy was slow to settle, probably as electrons drifted into a level that the hole pulls down. So every functional's value may include some or all of that transfer, and a measured line may be split, or lie higher. ", "binding_energy_eV": {"r²SCAN": 688.23, "HSE06": 688.5, "PBEsol": 688.26}, "shifts": [{"from": "free ClF3's F bonded to Cl (the one at 692.35 eV in r²SCAN, 1.71 Å from its heavy neighbour)", "eV": {"r²SCAN": -4.13, "HSE06": -3.73, "PBEsol": -4.18}, "initial-state_part_in_r²SCAN_eV": -1.64, "final-state_part_in_r²SCAN_eV": -2.49}], "in_r²SCAN": {"bader_charge_without_and_with_the_hole_e": [-0.44, 0.08], "species'_gain_of_bader_electrons_with_the_hole": 0.51, "correction_for_the_hole's_images_already_included_eV": 3.08}}, {"line": "Zn 2p3/2", "atom": "Zn5", "which_is": "surface Zn bonded to 4 O, and to F of the species", "atoms_like_it_with_itself": 1, "bond_lengths_ang": {"O": [2.0, 2.02, 2.1, 2.19], "species F": [2.05]}, "height_over_the_clean_face's_outermost_heavy_atom_ang": -1.1, "binding_energy_eV": {"r²SCAN": 1024.33, "HSE06": 1024.37, "PBEsol": 1024.26}, "shifts": [{"from": "the substrate's own line", "eV": {"r²SCAN": 0.26, "HSE06": 0.31, "PBEsol": 0.17}, "initial-state_part_in_r²SCAN_eV": -0.14, "final-state_part_in_r²SCAN_eV": 0.4}], "in_r²SCAN": {"bader_charge_without_and_with_the_hole_e": [1.35, 1.94], "correction_for_the_hole's_images_already_included_eV": 2.85}}, {"line": "O 1s", "atom": "O6", "which_is": "surface O bonded to H and Zn, and to Cl of the species", "atoms_like_it_with_itself": 1, "bond_lengths_ang": {"H": [1.03], "Zn": [2.08], "species Cl": [1.79]}, "hydrogen_bonds": ["donated to O, 1.55 Å from the H"], "height_over_the_clean_face's_outermost_heavy_atom_ang": 0.5, "binding_energy_eV": {"r²SCAN": 535.34, "HSE06": 535.39, "PBEsol": 535.33}, "shifts": [{"from": "the substrate's own line", "eV": {"r²SCAN": 2.06, "HSE06": 2.28, "PBEsol": 1.81}, "initial-state_part_in_r²SCAN_eV": 1.6, "final-state_part_in_r²SCAN_eV": 0.46}], "in_r²SCAN": {"bader_charge_without_and_with_the_hole_e": [-1.0, -0.68], "correction_for_the_hole's_images_already_included_eV": 3.15}}, {"line": "Zn 2p3/2", "atom": "Zn7", "which_is": "surface Zn bonded to 4 O", "atoms_like_it_with_itself": 2, "bond_lengths_ang": {"O": [1.97, 1.99, 2.03, 2.13]}, "height_over_the_clean_face's_outermost_heavy_atom_ang": -1.2, "binding_energy_eV": {"r²SCAN": 1024.7, "HSE06": 1024.77, "PBEsol": 1024.62}, "shifts": [{"from": "the substrate's own line", "eV": {"r²SCAN": 0.63, "HSE06": 0.71, "PBEsol": 0.53}, "initial-state_part_in_r²SCAN_eV": 0.34, "final-state_part_in_r²SCAN_eV": 0.29}], "in_r²SCAN": {"bader_charge_without_and_with_the_hole_e": [1.32, 1.88], "range_of_the_like_atoms'_initial-state_shifts_from_this_one_eV": [0.0, 0.14], "correction_for_the_hole's_images_already_included_eV": 2.83}}, {"line": "O 1s", "atom": "O8", "which_is": "surface O bonded to H and 2 Zn", "atoms_like_it_with_itself": 1, "bond_lengths_ang": {"H": [0.96], "Zn": [2.1, 2.13]}, "hydrogen_bonds": ["accepted from O, 1.55 Å from the H"], "height_over_the_clean_face's_outermost_heavy_atom_ang": 0.2, "binding_energy_eV": {"r²SCAN": 534.83, "HSE06": 534.78, "PBEsol": 534.89}, "shifts": [{"from": "the substrate's own line", "eV": {"r²SCAN": 1.56, "HSE06": 1.67, "PBEsol": 1.36}, "initial-state_part_in_r²SCAN_eV": 0.49, "final-state_part_in_r²SCAN_eV": 1.07}], "in_r²SCAN": {"bader_charge_without_and_with_the_hole_e": [-1.27, -0.85], "correction_for_the_hole's_images_already_included_eV": 3.0}}], "agreement_of_the_functionals": {"shifts_whose_sign_they_agree_on": 8, "shifts_whose_sign_they_disagree_on": 0, "their_mean_span": "0.30 eV, or 8% of the shifts' mean size"}, "clean_face's_top_atoms'_binding_energies_in_r²SCAN_eV": ["O bonded to H and 3 Zn, 0.0 Å deep: 534.63", "Zn bonded to 5 O, 1.1 Å deep: 1024.53", "Zn bonded to 4 O, 1.4 Å deep: 1024.38", "O bonded to 4 Zn, 1.7 Å deep: 533.29", "O bonded to 4 Zn, 2.1 Å deep: 533.06"], "structure": {"about": "In Å, with z along the outward normal. The atoms with lines are numbered, and the rest of the species and the slab's nearest atoms follow.", "cell_ang": [[11.174, 0.0, 0.0], [-5.587, 9.677, 0.0], [0.0, 0.0, 24.0]], "atoms": ["Cl1 0.00 0.00 0.00", "F2 1.77 0.35 -1.02", "F3 0.66 -1.48 0.95", "F4 -1.49 -0.20 0.79", "Zn5 2.14 -0.91 -2.59", "O6 -0.71 1.34 -0.95", "Zn7 2.11 2.41 -2.70", "O8 0.81 3.35 -1.30", "H 1.08 3.91 -0.56", "H -0.05 2.13 -0.88", "H 1.04 -2.38 -0.56", "O 0.36 2.33 -3.59", "O 3.17 0.81 -3.23", "O 0.36 -0.74 -3.48", "O 3.23 -2.48 -3.25", "O 3.15 4.09 -3.18", "Zn -0.66 0.80 -2.96", "Zn -0.48 3.93 -2.85", "O 1.14 -2.53 -1.52", "Zn -0.42 -2.41 -2.82", "O -2.54 0.82 -3.35", "O 0.38 5.54 -3.53", "Zn 2.18 5.78 -2.79", "Zn 2.06 -4.08 -2.57", "Zn 3.17 4.03 -5.24", "Zn 3.17 0.79 -5.23", "Zn 3.17 -2.44 -5.24", "O 2.28 2.42 -5.95", "Zn 0.35 2.39 -5.52", "Zn 0.37 -0.80 -5.43", "O 2.27 -0.82 -5.95", "Zn 5.12 -2.51 -2.86"]}, "run_times": ["the ground state of a slab in VASP, in PBEsol and then r²SCAN and then HSE06, with its answer to a field (118 atoms): 1,430 s on 16 vCPUs (AMD EPYC).", "a core hole of a slab in VASP, in PBEsol and then r²SCAN and then HSE06, 8 runs (118 atoms): 1,085 to 2,570 s each on 16 vCPUs (AMD EPYC, Intel Xeon).", "a core hole of a slab in VASP, in r²SCAN and then HSE06 (118 atoms): 2,492 s on 16 vCPUs (Intel Xeon)."]}